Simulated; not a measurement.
{"formula": "K2SO4", "space_group": "Pnma", "property": "the optical frequencies, with the atoms that move in each", "method": {"name": "lattice dynamics at Γ, starting from the crystal as relaxed in optB88-vdW", "program": "VASP 6.6.1", "run_in": "optB88-vdW", "as_run": ["VASP calculated the vibrations at Γ from displacements in optB88-vdW, for the relaxed crystal."], "in_general": "The harmonic frequencies at the zone centre of the primitive cell are calculated in the ground state's own method and magnetic order, for a metal or an insulator. They leave out the longitudinal shift, anharmonicity and the rest of the zone, so they can't show that a crystal is stable. Against 15 or more crystals' measurements, r²SCAN's and HSE06's highest frequency was typically 2 or 3% off, more if soft. Our DFT code gives the force constants, or VASP the forces on displaced atoms, from which our own scripts take them. The scripts impose the crystal's symmetry and the acoustic sum rule, and find the modes."}, "notes": ["VASP calculated the vibrations at Γ from displacements in optB88-vdW, for the relaxed crystal."], "values": {"lowest_optical_vibration_at_Γ_in_cm⁻¹": 47, "highest_vibration_at_Γ_without_the_longitudinal_shift_in_cm⁻¹": 1106}, "structure": {"cell": {"a": 7.441, "b": 5.733, "c": 10.029}, "sites": [["K", "4c", 0.012, 0.25, 0.2016], ["K", "4c", 0.3298, 0.25, 0.9102], ["S", "4c", 0.2673, 0.25, 0.5797], ["O", "4c", 0.2005, 0.25, 0.4382], ["O", "4c", 0.4677, 0.25, 0.5833], ["O", "8d", 0.1967, 0.0366, 0.6486]], "relaxed_in": "optB88-vdW", "starting_structure": "a measured one from the Crystallography Open Database"}, "notes_on_the_results": {"notes": ["Optical vibrations at Γ in cm⁻¹, each with the element that has the largest share of its kinetic energy: 47 (66% O), 50 (56% O), 71 (41% K), 73 (53% O), 77 (50% O), 85 (88% O), 87 (50% O), 88 (83% O), 92 (50% O), 95 (40% O), 103 (90% O), 104 (51% O), 105 (86% K), 107 (72% K), 107 (89% O), 111 (52% K), 112 (66% K), 115 (51% O), 116 (98% K), 117 (53% K), 118 (70% O), 126 (50% O), 126 (48% O), 127 (47% O), 130 (63% K), 132 (53% K), 137 (49% O), 138 (86% K), 138 (82% K), 141 (87% O), 146 (59% K), 150 (51% O), 150 (59% K), 152 (47% O), 154 (46% K), 155 (48% K), 159 (44% K), 165 (69% K), 166 (64% K), 167 (74% K), 174 (78% K), 175 (61% K), 182 (57% K), 189 (86% K), 192 (77% K), 421 (100% O), 423 (100% O), 424 (100% O), 424 (100% O), 427 (100% O), 430 (100% O), 430 (100% O), 431 (100% O), 574 (77% O), 577 (78% O), 578 (77% O), 579 (77% O), 579 (79% O), 581 (77% O), 582 (78% O), 583 (78% O), 585 (80% O), 586 (78% O), 591 (79% O), 596 (81% O), 923 (100% O), 923 (100% O), 923 (100% O), 923 (100% O), 1030 (55% O), 1042 (55% O), 1043 (55% O), 1044 (55% O), 1045 (55% O), 1048 (55% O), 1049 (55% O), 1063 (56% O), 1084 (55% O), 1085 (54% O), 1105 (55% O), 1106 (54% O). In a polar crystal these are the transverse frequencies.", "Each element's frequency in cm⁻¹, if one of its atoms moved in every primitive cell, all in step, with the other atoms held, as a root mean square over sites and directions: K 136, S 767 and O 573. The root mean square of all the frequencies at Γ, with the three acoustic ones as zero, is 526 cm⁻¹."]}, "run_times": {"this_calculation": ["VASP, optB88-vdW forces in one displaced cell for Γ phonons, 26 runs (28 atoms, 24 k-points): 2.6 to 6.0 min each on 16 vCPUs, summing to 1.8 h."]}}